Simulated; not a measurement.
{"formula": "Ti2VAg", "space_group": "P4/mmm", "property": "Bader charges", "method": {"name": "r²SCAN, with Bader's analysis of the density", "program": "our DFT code", "known_error": "In our tests on over 100 crystals, our DFT code's and VASP's mean charges of an element differed by 0.01 e in the median, and by about 0.3 e at most, in perchlorates, where our DFT code's match a calculation with all the electrons."}, "notes": ["A Bader charge is not an oxidation state: in a salt it's usually smaller, and in an alloy it also counts how the atoms share the space.", "Our own script averages the atoms' charges, and gives any maximum of the density on a bond between two like atoms of a non-metal or metalloid to those atoms.", "Electrons between the atoms, as in an electride, count as an atom's unless the density has a maximum there.", "The remaining notes are on the crystal's structure and ground state.", "r²SCAN can give a metal moments that are too large, or that the real one lacks, and can choose the wrong order."], "caution": "The crystal's structure or ground state is in some doubt; see the notes after the results.", "values": {"mean_charges_e": {"Ti": 0.82, "V": -0.57, "Ag": -1.08}, "mean_basin_volumes_Å3": {"Ti": 12.9, "V": 17.0, "Ag": 22.5}}, "structure": {"cell": {"a": 3.103, "c": 6.792}, "sites": [["Ti", "2g", 0, 0, 0.2246], ["V", "1c", 0.5, 0.5, 0], ["Ag", "1d", 0.5, 0.5, 0.5]], "relaxed_in": "r²SCAN", "starting_structure": "a calculated one from the Alexandria database"}, "ground_state": {"method": "r²SCAN", "program": "our DFT code", "energy_above_hull_meV_per_atom": 43, "magnetic_order": "ferromagnetic", "kind_of_order_is_decided_in_this_method": false}, "notes_on_the_results": {"notes": ["The remaining notes are on the crystal's structure and ground state.", "The magnetic order is undecided, since the lowest states are too close to rank with confidence."]}, "run_times": {"this_property": ["Our DFT code, r²SCAN single point with Bader charges (4 atoms, 3,456 k-points, spin-polarised): 2.2 min on 4 vCPUs (Intel Xeon)."]}}